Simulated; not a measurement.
{"formula": "Cs2KNp2O7", "space_group": "P2_1", "property": "magnetic ground state among collinear orders", "method": {"name": "r²SCAN", "program": "dft", "known_error": "On compounds of Ce, Yb and the actinides in our tests, it told rightly whether a magnet has a net moment or is an antiferromagnet in 29 of 41, and gave moments to 30 of 43 that have no magnetic order."}, "notes": ["The moments are spins alone, and a site's is that within a sphere whose radius is about 0.4 of its atom's shortest bond.", "A label such as Np2 counts that element's sites, in the structure's order.", "A partly filled 5f shell has several states in r²SCAN, and a calculation can end in one that is up to 0.1 eV per atom above the lowest, with another gap and another ranking of the magnetic orders. An order of the 5f electrons can distort a crystal far more here than it really does: in our tests it strained a cubic one by 3.5%.", "The moments on neptunium are the spins alone, without the orbital moment, which opposes the spin and is usually as large or larger. The real moments on neptunium, and their order, may be quite different, or they may vanish.", "r²SCAN puts the filled 5f levels of neptunium too high and the empty ones too low, so the real gap may be much wider than r²SCAN's, as it was by 1.5 to 2 eV in our tests of three dioxides."], "caution": "Some of these results are doubtful; see the notes after them.", "structure": {"cell": {"a": 6.13, "b": 6.133, "c": 12.188, "beta": 104.43}, "sites": [["Cs", "2a", 0.0586, 0, 0.1183], ["Cs", "2a", 0.4405, 0.0002, 0.8802], ["K", "2a", 0.2494, 0.0013, 0.4999], ["Np", "2a", 0.1591, 0.5012, 0.3192], ["Np", "2a", 0.3396, 0.5013, 0.6784], ["O", "2a", 0.0754, 0.4993, 0.1523], ["O", "2a", 0.0773, 0.239, 0.6762], ["O", "2a", 0.0782, 0.7616, 0.6753], ["O", "2a", 0.2534, 0.5038, 0.5089], ["O", "2a", 0.4, 0.2629, 0.3245], ["O", "2a", 0.4013, 0.7407, 0.3236], ["O", "2a", 0.4226, 0.4985, 0.8406]], "relaxed_in": "r²SCAN", "starting_structure": "a calculated one from the Alexandria database"}, "values": {"magnetic_order": "antiferromagnetic", "kind_of_order_is_decided_in_this_method": true, "net_moment_μB_per_formula_unit": 0.0, "site_moments_μB": {"Np2": [1.62, -1.62], "Np1": [1.05, -1.05], "O4": [0.04, -0.04], "O7": [0.1, -0.1], "O1": [0.06, -0.06], "O6": [0.05, -0.05], "O3": [0.05, -0.05], "O5": [0.05, -0.05], "O2": [0.05, -0.05]}, "list_of_orders": [{"order": "the ground state's order (spins opposed in all of the Np1–Np2 pairs at 4.24 Å, none at 4.34 Å, all of the Np1–Np1 pairs at 6.08 Å and all at 8.14 Å)", "energy_meV_per_magnetic_atom": -7.4}, {"order": "spins opposed in all of the Np1–Np2 pairs at 4.24 Å, none at 4.34 Å, all of the Np1–Np1 pairs at 6.08 Å and none at 8.14 Å", "energy_meV_per_magnetic_atom": -7.4}, {"order": "spins opposed in all of the Np1–Np2 pairs at 4.24 Å, half at 4.34 Å, none of the Np1–Np1 pairs at 6.08 Å and none at 8.14 Å", "energy_meV_per_magnetic_atom": -6.9}, {"order": "spins opposed in all of the Np1–Np2 pairs at 4.24 Å, all at 4.34 Å, none of the Np1–Np1 pairs at 6.08 Å and none at 8.14 Å", "energy_meV_per_magnetic_atom": -2.6}, {"order": "parallel spins", "energy_meV_per_magnetic_atom": 0}]}, "ground_state": {"method": "r²SCAN", "program": "dft", "energy_above_hull_meV_per_atom": null}, "notes_on_the_results": {"notes": ["By their coarse meshes of k-points, the list's energies can be several meV off.", "The crystal's structure is within 0.1 Å of space group Cmcm.", "The crystal's relaxation began in space group I4/mmm with 12 atoms in the primitive cell, and didn't keep that symmetry.", "Spins are opposed in all of the Np1–Np2 pairs at 4.24 Å and in none at 4.34 Å. The spins form alternating (001) layers, 4.2 to 7.6 Å apart. The pairs that O bridges at over 140° are Np–O–Np at 4.24 Å (179°), all opposed; and Np–O–Np at 4.34 Å (177 to 178°), all parallel.", "This is the lowest state found from 20 collinear starts. The list's distances and energies, per Np, are from rougher runs with fewer k-points, on the structure relaxed from parallel spins. With the two compared states relaxed and with the full k-points, this state lies 7.4 meV per Np below parallel spins. The list leaves out further states, from −6.9 up.", "The f electrons can settle in several states here, and a plain start needn't reach the lowest. So after a first relaxation and search of the magnetic orders, the DFT code searched for it, on coarse settings and with no symmetry imposed. The r²SCAN structure and order were then found again, starting from that search's orbitals. A lower state may still exist, as in a larger cell. The starts and orders that this record tells of are the second search's. Each search of the orbitals was also tried with a negligible U, of 10⁻⁶ eV, which can change where it ends. The crystal isn't compared with competing phases, since their orbitals weren't searched in that way. The ground state wasn't run with spin–orbit coupling, since such a run can't be started from chosen orbitals here."]}}